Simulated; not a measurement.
{"formula": "LiBaScTe3", "space_group": "Cmcm", "property": "spin–orbit splittings at the band edges", "method": {"name": "r²SCAN with spin–orbit coupling", "program": "dft", "known_error": "In our tests on 11 semiconductors with no atom heavier than tellurium, r²SCAN's split-off energies were typically 5% under the measured ones (in Carrier and Wei, arXiv:cond-mat/0403409), while its gaps are usually too narrow, and its spin splittings have had only one test against measurement (Sakano et al., arXiv:1205.3005)."}, "notes": ["The bands, and so the gap, were made self-consistent with spin–orbit coupling, with no atom moved.", "The crystal has an inversion, which with time reversal keeps every level twofold, so no band's spins are split.", "Coordinates of k are in the reciprocal axes of the conventional cell.", "The remaining notes are on the crystal's structure and ground state.", "Without spin–orbit coupling, a narrow gap in r²SCAN+rVV10 of a compound of Sb, Te, Hg or Tl can be too wide as well as too narrow.", "With spin–orbit coupling a gap in r²SCAN+rVV10 is usually too narrow, so it needn't be nearer the real one than the gap without."], "structure": {"cell": {"a": 4.421, "b": 14.696, "c": 11.033}, "sites": [["Li", "4c", 0, 0.4703, 0.25], ["Ba", "4c", 0, 0.751, 0.25], ["Sc", "4a", 0, 0, 0], ["Te", "4c", 0, 0.0699, 0.25], ["Te", "8f", 0, 0.3675, 0.0486]], "relaxed_in": "r²SCAN+rVV10", "starting_structure": "a calculated one from the Alexandria database"}, "values": {"r²SCAN_gap_without_the_coupling_eV": 0.9, "r²SCAN_gap_with_the_coupling_eV": 0.65, "valence_top_at": "Γ", "conduction_bottom_at": "zone-boundary point k = (0, 1, 0)", "valence_spin_splitting_meV": 0, "valence_spin_splitting_coefficient_α_eV_Å": 0, "conduction_spin_splitting_meV": 0, "conduction_spin_splitting_coefficient_α_eV_Å": 0}, "ground_state": {"method": "r²SCAN+rVV10", "program": "dft", "energy_above_hull_meV_per_atom": 11, "magnetic_order": "none"}, "notes_on_the_results": {"notes": ["Without the coupling, the valence edge at Γ has three levels within 141 meV. With it, the second pair of levels there lies 98 meV lower than the first, and the third 616 meV lower. The closest fit to one threefold level has a split-off energy of 558 meV. That doesn't count as a value, since without the coupling another level lies 407 meV lower, and the coupling here may be strong enough to mingle the two.", "Without the coupling, the conduction edge isn't a threefold level that lies clear of the other bands, so it gets no split-off energy."]}, "run_times": {"this_property": ["r²SCAN single point, 2 runs (12 atoms): 6 s (24 k-points) and 11 s (120 k-points) on 4 vCPUs (AMD EPYC).", "r²SCAN single point with band energies (12 atoms, 80 k-points, bands at 71 k-points): 11 s on 16 vCPUs (Intel Xeon).", "r²SCAN single point with band energies (12 atoms, 80 k-points, bands at 16 k-points): 10 s on 4 vCPUs (AMD EPYC).", "r²SCAN+SOC single point with band energies (12 atoms, 40 k-points, with a search for the band edges over many further k-points): 27 s on 16 vCPUs (Intel Xeon).", "Together these used 12 vCPU-minutes."]}}